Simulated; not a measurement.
{"film": "amorphous In–Ga–Zn oxide (In:Ga:Zn = 1:3:2)", "defect": "one added F", "series": "Added F atoms in amorphous In–Ga–Zn oxide (In:Ga:Zn = 1:3:2), from site to site", "method": "Plane-wave PAW DFT in our DFT code, at the one k-point (¼, ¼, ¼) and at the film's own fixed lattice. r²SCAN found the structures, with the middle of a smooth cutoff at 330 eV in the searches and then at 540 eV. HSE06, DD-PBE0 and HISS are single points at those structures, at 510 eV. DD-PBE0 has 1/ε∞ = 0.294 of exact exchange, by the film's calculated ε∞, and HISS is a double range-separated hybrid. An even number of electrons was relaxed without spin, and then tested for a lower magnetic state in r²SCAN, but not in the hybrids. \"HSE06, relaxed\" is no single point, but has each structure converged again in HSE06. At each charge DFT relaxed starting structures about the site. Where a first round of those gave a form of the wanted sort, with an even number of electrons, a learned potential proposed more. The lowest form of that sort was taken, which needn't be the lowest in the cell. Where hops were searched, it then settled, step by step, into any lower minimum that it reaches with its charge kept, either over less than 0.2 eV or, if that minimum is no hop away, by a way no higher than its lowest hop. The film wasn't annealed about it. Only the ion F⁻ was searched, between the film's atoms or in the place of an O that it pushes out. The first starts lay within about 3.5 Å of the chosen O, and were followed wherever they relaxed to. A formation energy has the Fermi level at the same method's conduction edge, counts F from ½F₂ at rest, and has Kumagai and Oba's correction for a charge's images. The edges are from a 2×2×2 mesh through Γ. Electrons that spread over more than a quarter of the atoms are the band's, and give no value. Atoms' charges and spins, lengths and harmonic wavenumbers are r²SCAN's, the last with all but the defect's own atoms held. A free energy adds the ideal gases, those atoms' modes and an O₂'s spin states, less the chosen O's three modes for each O of the film that those atoms include or replace, and no other change in the film's vibrations or edges. To see whether the glass itself had relaxed, each of r²SCAN's forms was undone and relaxed, which can miss a gain. A form one hop away wasn't, and may include one. It's the end of a hop that was recorded, and others may end lower. In, Ga and Zn count as bonded to O, F or N within 2.65, 2.35 and 2.5 Å, and to Cl within 0.35 more. Two anions are bonded within 2.1 Å, or 2.3 with Cl. A metal's count of O leaves out an added O₂. Its bond to O is broken or made if it passes that length by 0.15 Å on both sides. Coordinates are in Å from the middle of the defect's anions, or from the O that has most of a lone hole, as are a form's distances to the chosen site and to other forms. The film's change leaves out any atom that is added or taken out, with its bonds.", "film's_making": "The film is modelled by 8 cubic, periodic and stoichiometric cells of 168 atoms, with no surface and no hydrogen of their own. A learned potential cooled each from a melt, at 10 K/ps from 1,900 to 700 K, at no pressure. r²SCAN relaxed the cells to zero pressure, though a cube keeps a shear stress of about 1 GPa, and aged them: it put a vacancy (neutral, and +2) or a proton at each O, or a hydride beside each metal atom, relaxed, undid that and relaxed again, and kept any form that was over 0.04 eV lower with no O–O or metal–metal bond. A wider search can still find lower ones. A sputtered or ALD film isn't made so, and its structure may differ.", "known_errors": "At 30 sites of ten such defects in three compositions, r²SCAN's search was repeated with up to twice the starts and other random shakes. Of their 55 forms, 51 kept their energy within 0.05 eV. The other four differed by 0.3 to 0.5 eV (20 to 35% of r²SCAN's mean gap), two each way, so a search can miss a lower form. In cells four times as large, relaxed again in r²SCAN at the lower cutoff and with no new search, 55 formation energies moved by 0.13 eV, and 39 levels by 0.12 (root mean squares; both about 9% of that gap). Those of charged added O, of two holes and of two trapped electrons moved by up to 0.5. At the same structures, 16 r²SCAN levels differed in VASP by 0.04 eV, and 47 formation energies by 0.08 (root mean squares; 3 and 6% of that gap).", "lab_check": "No energy or level of this defect in an amorphous film was compared with a measurement, so those and their trends with composition are unchecked. In crystals, the enthalpies of making ZnF₂ and GaF₃ from their metals' oxides and F₂, with O₂ given off, were compared with measured ones, at 298 K and with r²SCAN's harmonic modes. HSE06's were 2.5% off (0.05 eV for each F; a root mean square), within our bar of 0.2 eV, r²SCAN's and DD-PBE0's 3%, and HISS's 6%. HSE06's gap of amorphous InGaZnO₄ is 21% under measured ones, and DD-PBE0's and HISS's are 8 to 9% over.", "cell": {"atoms": "In12 Ga36 Zn24 O96", "side_Å": 12.93, "film's_density_g/cm³": 5.48}, "site": "cell 7, site 104, an O that was chosen at random, apart from its cell's others", "cell's_gap_eV": {"r²SCAN": 1.64, "HSE06": 2.83, "DD-PBE0": 3.98, "HISS": 3.75, "HSE06, relaxed": 2.88}, "calculated_static_permittivity_in_the_correction": 11.3, "charges": [{"charge": "−1", "starting_structures": "45", "it_is": "a fluoride ion", "its_anions": [{"atom": "F", "its_metals_(and_how_many_O_each_has)": "In at 2.24 Å (4 O), Ga at 2.26 Å (4 O)", "Bader_charge_e": -0.82}], "from_the_chosen_site_Å": 4.43, "film's_change": {"furthest_move": "O by 0.34 Å"}, "atoms_within_3.5_Å_xyz": "F 0.00 0.00 0.00; In -0.62 1.24 1.76; Ga 0.31 -2.02 -0.96; Ga -1.84 1.48 -1.10; O 2.06 -1.46 -0.79; O -2.47 -0.24 -1.07; O -0.95 -2.55 0.30; Zn -2.46 -1.19 0.65; O -1.62 -0.51 2.28; O -1.47 2.44 0.39; O -0.45 1.79 -2.26; O 0.19 -1.26 -2.65; In 1.87 0.11 -2.27; O 1.41 1.66 2.04; Zn -0.29 -2.07 2.16; O 1.57 -1.56 2.19; O 2.13 1.89 -1.25; Ga 2.76 1.76 0.47; Ga 2.90 -1.74 0.84", "its_own_atoms'_wavenumbers_cm⁻¹": [286, 222, 209], "formation_energy_eV": {"r²SCAN": -3.49, "HSE06": -3.45, "DD-PBE0": -3.98, "HISS": -4.02, "HSE06, relaxed": -3.47}, "of_which_the_images'_correction_in_r²SCAN_eV": 0.1, "to_add_for_a_free_energy_eV": {"against": "1 bar of F₂", "100 °C": 0.31, "250 °C": 0.43}}], "note_on_the_runs": "A run of rough relaxations has up to four, with the time of all and the steps of the longest.", "run_times": ["rough r²SCAN relaxations of a search, in our DFT code, 13 runs (168 to 169 atoms): 64 to 1,163 s each on 4 vCPUs (AMD EPYC, Intel Xeon).", "relaxations with a learned potential, and not DFT (169 atoms): 8 s on one shared H100.", "r²SCAN relaxation and single point, in our DFT code (169 atoms): 199 s on 8 vCPUs (AMD EPYC).", "single points in HSE06, DD-PBE0, HISS, with the search for lower states, in our DFT code (169 atoms): 50 s on one H100.", "HSE06 relaxation and single point, in our DFT code (169 atoms): 38 s on one H100.", "r²SCAN force constants by finite differences, in our DFT code, 2 runs (168 to 169 atoms): 239 to 311 s each on 8 vCPUs (AMD EPYC, Intel Xeon).", "the molecule F₂ in each method, with its modes, in our DFT code (2 atoms): 341 s on 8 vCPUs (Intel Xeon).", "rough r²SCAN relaxations of a search, in our DFT code (168 atoms): 10 s on one H200.", "r²SCAN relaxation and single point, in our DFT code (168 atoms): 14 s on one H200.", "single points in HSE06, DD-PBE0, HISS, with the search for lower states, in our DFT code (168 atoms): 38 s on one H200.", "HSE06 relaxation and single point, in our DFT code (168 atoms): 30 s on one H200.", "single points in r²SCAN, HSE06, DD-PBE0, HISS, with the search for lower states, in our DFT code (168 atoms): 137 s on one H200.", "single points in HSE06, with the search for lower states, in our DFT code (168 atoms): 41 s on one H200."]}